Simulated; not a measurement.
{"formula": "Ca2AgCuF8", "space_group": "P-1", "property": "magnetic ground state among collinear orders", "method": {"name": "r²SCAN+U (U = 3 eV on Cu)", "program": "dft", "known_error": "It can choose the wrong order, or give one to a crystal that really has none, and on three antiferromagnets of divalent Cu in our tests, r²SCAN with a U made the strongest coupling 1.3 to 1.9 times the measured one. Its competing phases and elements may have used one too. Put on one zero, their energies agreed within 0.13 meV per atom in nine of ten, but about one magnetic run in fifty ended in another state."}, "notes": ["The moments are spins alone, and a site's is that within a sphere whose radius is about 0.4 of its atom's shortest bond.", "A label such as F1 counts that element's sites, in the structure's order.", "Where Cu is beyond divalent, the gap and the moments can be false: r²SCAN with a U gave both to LaCuO₃, whose films are paramagnetic metals (Wang et al., arXiv:2504.07369, 2025)."], "caution": "Some of these results are doubtful; see the notes after them.", "values": {"magnetic_order": "ferrimagnetic", "kind_of_order_is_decided_in_this_method": true, "net_moment_μB_per_formula_unit": 0.0, "site_moments_μB": {"Ag": 0.58, "Cu": -0.79, "F1": 0.09, "F2": -0.05, "F3": -0.05, "F4": 0.1}, "list_of_orders": [{"order": "the ground state's order (spins opposed in all of the Ag–Cu pairs at 3.90 Å, none of the Ag–Ag pairs at 3.90 Å and none at 5.32 Å)", "energy_meV_per_magnetic_atom": -0.9}, {"order": "spins opposed in all of the Ag–Cu pairs at 3.90 Å, none of the Ag–Ag pairs at 3.90 Å and all at 5.32 Å", "energy_meV_per_magnetic_atom": -0.9}, {"order": "spins opposed in none of the Ag–Cu pairs at 3.90 Å, all of the Ag–Ag pairs at 3.90 Å and none at 5.32 Å", "energy_meV_per_magnetic_atom": -0.7}, {"order": "parallel spins", "energy_meV_per_magnetic_atom": 0}]}, "structure": {"cell": {"a": 3.903, "b": 5.325, "c": 7.79, "alpha": 82.4, "beta": 88.92, "gamma": 82.18}, "sites": [["Ag", "1a", 0, 0, 0], ["Ca", "2i", 0.4971, 0.49, 0.2558], ["Cu", "1b", 0, 0, 0.5], ["F", "2i", 0.053, 0.2681, 0.7782], ["F", "2i", 0.0572, 0.225, 0.2945], ["F", "2i", 0.4075, 0.7616, 0.4716], ["F", "2i", 0.449, 0.7464, 0.9745]], "relaxed_in": "r²SCAN+U (U = 3 eV on Cu)", "starting_structure": "a calculated one from the Alexandria database"}, "ground_state": {"method": "r²SCAN+U", "program": "dft", "energy_above_hull_meV_per_atom": 37}, "notes_on_the_results": {"notes": ["By their coarse meshes of k-points, the list's energies can be several meV off.", "The lowest orders that were compared lie within 1 meV per magnetic atom of each other, so in this method the crystal would order only below about 10 K, if at all, unless other pairs of spins couple more strongly.", "Spins are opposed in all of the Ag–Cu pairs at 3.90 Å and in none of the Ag–Ag pairs at 3.90 Å.", "This is the lowest state found from 13 collinear starts. The list's distances and energies, per Ag or Cu atom, are from rougher runs with fewer k-points, on the structure relaxed from parallel spins. With the full k-points, and relaxed only where that promised a gain, this state lies 0.9 meV per Ag or Cu atom below parallel spins. Relaxing this order promised next to no gain, so its structure is the one to which the parallel start relaxed. The list leaves out further states, from −0.6 up.", "The electrons with a U may settle in several states, and this is the lowest that a search found in this cell.", "The crystal has moments on Ag, which has no U, and in our tests on such compounds the gap in r²SCAN+U was typically a third of HSE06's."]}}